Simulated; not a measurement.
{"formula": "CeSb3S6", "space_group": "P2_1/m", "property": "band gap", "method": {"name": "HSE06, without phonons or spin–orbit coupling", "program": "dft", "known_error": "We have no test on such magnets, and in our tests on 44 magnetic insulators of 3d metals HSE06 missed the measured gap by 0.7 eV on average."}, "notes": ["The least direct gap is taken within one spin.", "HSE06 with spin–orbit coupling isn't set up here for magnets.", "Spin–orbit coupling, which is left out, splits a partly filled f shell, and may change this gap markedly.", "Coordinates of k are in the reciprocal axes of the conventional cell.", "The remaining notes are on the crystal's structure and ground state.", "r²SCAN leaves the 4f electron of trivalent Ce at the Fermi level, which can make an insulator a metal. A partly filled 4f shell has several states in r²SCAN, and a calculation can end in one that is up to 0.1 eV per atom above the lowest.", "The ground state's two gaps alone don't show whether spin–orbit coupling has inverted the bands.", "r²SCAN+rVV10 can choose the wrong magnetic order, or give one to a crystal that really has none."], "caution": "The crystal's structure or ground state is in some doubt; see the notes after the results.", "values": {"band_gap_eV": 1.58, "gap_type": "indirect", "valence_top_at": "zone-boundary point k = (0, 0, 0.5)", "conduction_bottom_at": "zone-boundary point k = (0.5, 0, 0)", "least_direct_gap_eV": 1.64, "least_direct_gap_at": "zone-boundary point k = (0.5, 0, 0)", "band_gap_with_spin_orbit_eV": null}, "structure": {"cell": {"a": 11.372, "b": 3.876, "c": 11.613, "beta": 99.63}, "sites": [["Ce", "2e", 0.1847, 0.25, 0.0248], ["Sb", "2e", 0.3368, 0.25, 0.415], ["Sb", "2e", 0.5819, 0.25, 0.1637], ["Sb", "2e", 0.9733, 0.25, 0.699], ["S", "2e", 0.1212, 0.25, 0.447], ["S", "2e", 0.2724, 0.25, 0.7901], ["S", "2e", 0.6214, 0.25, 0.4432], ["S", "2e", 0.619, 0.25, 0.9611], ["S", "2e", 0.7881, 0.25, 0.7805], ["S", "2e", 0.9594, 0.25, 0.1189]], "relaxed_in": "r²SCAN+rVV10", "starting_structure": "a calculated one from the Alexandria database"}, "ground_state": {"method": "r²SCAN+rVV10", "program": "dft", "energy_above_hull_meV_per_atom": 10, "band_gap_eV": 0.1, "band_gap_with_spin_orbit_eV": 0.07, "magnetic_order": "ferromagnetic", "kind_of_order_is_decided_in_this_method": false}, "notes_on_the_results": {"notes": ["Both edges belong to the majority spin.", "The remaining notes are on the crystal's structure and ground state.", "The magnetic order is undecided, since the lowest states are too close to rank with confidence.", "A distortion to a lower symmetry shifts atoms by up to 0.02 Å, which is averaged out in the structure that is given."]}, "run_times": {"this_property": ["HSE06 single point with band energies (20 atoms, 20 k-points, bands at 4 k-points, spin-polarised): 36 min on 32 vCPUs (Intel Xeon)."]}}